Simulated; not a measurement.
{"formula": "C12H10MgO5S", "space_group": "C2/c", "property": "point defect", "of": {"defect": "N on O's site", "site": ["O", "8f", 0.0213, 0.2396, 0.9747]}, "method": {"name": "HSE06 supercell at one k-point, with the atoms held where r²SCAN+rVV10 left them after a search in PBEsol, and corrected for its size", "program": "VASP 6.6.1, with our DFT code for the band gap and the permittivities, and pydefect 0.10.1 for the correction"}, "notes": ["Only the nearest neighbours are listed, so longer bonds may be left out.", "The remaining notes are on the crystal's structure and ground state.", "The gap in r²SCAN+rVV10 is typically 20 to 30% too narrow, by our tests."], "caution": "Some of these results are doubtful; see the notes after them.", "structure": {"cell": {"a": 12.557, "b": 18.567, "c": 5.943, "beta": 113.77}, "sites": [["Mg", "4e", 0, 0.0246, 0.25], ["H", "8f", 0.0173, 0.1642, 0.1398], ["H", "8f", 0.0685, 0.3651, 0.4327], ["H", "8f", 0.1364, 0.1075, 0.7157], ["H", "8f", 0.1946, 0.3123, 0.1996], ["H", "8f", 0.2361, 0.4464, 0.5176], ["C", "8f", 0.1206, 0.335, 0.8118], ["C", "8f", 0.1325, 0.3721, 0.6192], ["C", "8f", 0.1893, 0.0739, 0.0919], ["C", "8f", 0.2024, 0.1124, 0.9011], ["C", "8f", 0.2033, 0.3427, 0.0522], ["C", "8f", 0.2264, 0.4174, 0.6665], ["O", "4e", 0, 0.1319, 0.25], ["O", "8f", 0.0213, 0.2396, 0.9747], ["O", "8f", 0.0985, 0.0308, 0.0469], ["S", "4e", 0, 0.721, 0.25]], "relaxed_in": "r²SCAN+rVV10", "starting_structure": "a measured one from the Crystallography Open Database"}, "values": {"host_band_gap_eV": 4.18, "stable_charges": [0, -1], "transition_levels": [{"charges": "0/-1", "above_valence_band_eV": 1.62, "below_conduction_band_eV": 2.56}]}, "ground_state": {"method": "r²SCAN+rVV10", "program": "our DFT code", "energy_above_hull_meV_per_atom": 212, "magnetic_order": "none"}, "notes_on_the_results": {"notes": ["Charges from +1 to −1 were calculated, in a supercell of 116 atoms whose images lie 11.4 Å apart. There, at one mean-value k-point, away from Γ, VASP relaxed eleven defect structures with PBEsol, and then, with r²SCAN+rVV10, the best at each charge that the defect held. A relaxation stops, often at its first step in the second functional, once it is predicted to gain under 4 meV more in the first or 8 meV in the second, and that gain is counted. One that runs out of steps may have up to 50 meV left. The size correction (after Kumagai and Oba) uses a static permittivity of 3.4 to 4.6 by axis. Of three sites it is on the one that is lowest at a charge of −1, by 0.13 and 0.30 eV in PBEsol. Its other charges were started only there, and on another site its levels may differ.", "VASP then ran HSE06 on two of the defect's structures and on the perfect cell, with the atoms held. Those are the states that were stable in r²SCAN or might become so, and the hybrid hasn't tested any other charge. The valence-band top is the perfect cell's highest level, moved by r²SCAN's step from its k-point to the true top, and the gap of 4.2 eV is HSE06's by our DFT code.", "As the Fermi level rises through the gap, the defect's charge goes from 0 to −1. (0/−1) lies 1.62 eV above the valence-band top and 2.56 eV below the conduction-band bottom. No positive state was found to be stable in the gap.", "Counting from the valence-band top, the study from r²SCAN+rVV10's energies, in the same gap, has (0/−1) at 1.62 eV.", "At a charge of −1, it has 1 H at 1.39 Å and 1 S at 1.45 Å, where O had 1 S at 1.45 Å and 1 H at 1.72 Å. At a charge of 0, with one unpaired electron and 73% of the atoms' spin on one N, it has 1 S at 1.52 Å and 1 H at 1.68 Å, where O had 1 S at 1.45 Å and 1 H at 1.72 Å.", "At a charge of 0, HSE06 leaves a force of 0.8 eV/Å, net of any in the perfect cell, on an atom, so that state might gain up to some tenths of an eV by relaxing.", "At a charge of +1 at least one starting structure didn't settle, or rearranged the whole cell, and is left out.", "HSE06 often makes so wide a gap too narrow, by a few tenths of an eV or, in the widest, by over 2 eV, so levels may lie further from one edge or both than is given, and one just inside the true gap may be missed."], "on_the_method": {"known_error": "Only two deep acceptors' levels were checked, which were 0.06 and 0.13 eV deeper than measured."}}, "run_times": {"this_property": ["Our DFT code, r²SCAN single point, 2 runs (58 atoms): 7 s (16 k-points) and 17 s (72 k-points) on 16 vCPUs (AMD EPYC).", "Our DFT code, r²SCAN single point with band energies, 3 runs (58 atoms, 16 k-points): from 14 s (bands at 25 k-points) to 50 s (bands at 64 k-points) on 16 vCPUs, summing to 91 s.", "Our DFT code, HSE06 single point with band energies (58 atoms, 10 k-points, bands at 6 k-points): 4.1 min on 16 vCPUs (AMD EPYC).", "Our DFT code, r²SCAN single point with band energies (58 atoms, 45 k-points, bands at 4 k-points): 13 s on 16 vCPUs (AMD EPYC).", "Our DFT code, r²SCAN DFPT Γ-point phonons, permittivity and Born charges with their ground state (58 atoms, 16 k-points, further k-points of its own for the field's response): 2.2 min on 16 vCPUs (AMD EPYC).", "pydefect, finite-size charge corrections, 11 runs: 2 to 3 s each on 4 vCPUs, summing to 28 s.", "Its runs, timed or not, include those on the perfect crystal, and the semilocal search for the defect's structures."]}}